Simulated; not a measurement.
{"formula": "Ga2SbAs", "space_group": "P-4m2", "property": "Bader charges", "method": {"name": "r²SCAN+rVV10, with Bader's analysis of the density", "program": "our DFT code", "known_error": "In our tests on over 100 crystals, our DFT code's and VASP's mean charges of an element differed by 0.01 e in the median, and by about 0.3 e at most, in perchlorates, where our DFT code's match a calculation with all the electrons."}, "notes": ["A Bader charge is not an oxidation state: in a salt it's usually smaller, and in an alloy it also counts how the atoms share the space.", "Our own script averages the atoms' charges, and gives any maximum of the density on a bond between two like atoms of a non-metal or metalloid to those atoms.", "The values leave out spin–orbit coupling.", "The remaining notes are on the crystal's structure and ground state.", "The ground state's two gaps alone don't show whether spin–orbit coupling has inverted the bands.", "With spin–orbit coupling a gap in r²SCAN+rVV10 is usually too narrow, unless the bands are inverted, so it needn't be nearer the real one than the gap without."], "caution": "The crystal's structure or ground state is in some doubt; see the notes after the results.", "structure": {"cell": {"a": 4.157, "c": 5.88}, "sites": [["Ga", "2g", 0, 0.5, 0.2672], ["Sb", "1a", 0, 0, 0], ["As", "1c", 0.5, 0.5, 0.5]], "relaxed_in": "r²SCAN+rVV10", "starting_structure": "an ordered model of a disordered alloy, made by putting other elements into a structure from the Materials Project or the Crystallography Open Database and relaxing it with the learned potential PET-OMat"}, "values": {"mean_charges_e": {"Ga": 0.56, "Sb": -0.4, "As": -0.72}, "mean_basin_volumes_Å3": {"Ga": 18.6, "Sb": 34.7, "As": 29.8}}, "ground_state": {"method": "r²SCAN+rVV10", "program": "our DFT code", "energy_above_hull_meV_per_atom": 35, "magnetic_order": "none"}, "notes_on_the_results": {"notes": ["The remaining notes are on the crystal's structure and ground state.", "In r²SCAN+rVV10, a gap as narrow as this crystal's is often half the real one, or less."]}, "run_times": {"this_property": ["Our DFT code, r²SCAN+rVV10 single point with Bader charges (4 atoms, 392 k-points): 10 s on 4 vCPUs (AMD EPYC)."]}}